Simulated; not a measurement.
{"formula": "SrCa2LaIn4", "space_group": "R-3m", "property": "plasma frequency and Fermi velocity", "method": {"name": "r²SCAN", "program": "The DFT code and BoltzTraP2 26.3.1", "known_error": "In our tests on 28 metals, its plasma frequencies missed the measured ones by 13% in the median and were mostly too high, most of all in the magnets Fe and FeSn, at 1.7 and 2.6 times the measured."}, "notes": ["BoltzTraP2 interpolated the bands from 5538 irreducible k-points. The sums over the Fermi surface are at 300 K, without spin–orbit coupling. The plasma frequency is Drude's, unscreened. All electrons are taken to have one mean free path λ, which isn't calculated. Correlations that make electrons heavier are left out."], "structure": {"cell": {"a": 5.546, "c": 27.269}, "sites": [["Sr", "3a", 0, 0, 0], ["Ca", "6c", 0, 0, 0.2509], ["La", "3b", 0, 0, 0.5], ["In", "6c", 0, 0, 0.1252], ["In", "6c", 0, 0, 0.3768]], "relaxed_in": "r²SCAN", "starting_structure": "a calculated one from the Alexandria database"}, "values": {"plasma_frequency_eV": 4.32, "rms_fermi_velocity_1e5_m_per_s": 6.19, "resistivity_times_mean_free_path_1e-16_ohm_m2": 17.3, "lowest_plasma_frequency_eV": 4.25, "highest_plasma_frequency_eV": 4.47, "resistivity_times_mean_free_path_along_best_axis_1e-16_ohm_m2": 16.8, "resistivity_times_mean_free_path_along_worst_axis_1e-16_ohm_m2": 17.6}, "ground_state": {"method": "r²SCAN", "program": "dft", "energy_above_hull_meV_per_atom": 14, "magnetic_order": "none"}, "notes_on_the_results": {"notes": ["The plasma frequency is 4.25 eV in the ab plane and 4.47 along c, with a root mean square of 4.32. On their own k-mesh, these sums have 0.56 states per eV and atom at the Fermi level.", "The resistivity times λ is 17.6 × 10⁻¹⁶ Ω m² in the ab plane and 16.8 along c, with a harmonic mean of 17.3."]}, "run_times": {"this_property": ["r²SCAN single point with band energies (8 atoms, 196 k-points, bands at 42 k-points): 13 s on 4 vCPUs (AMD EPYC).", "r²SCAN single point with band energies, 11 runs (8 atoms, 196 k-points): from 11 s (bands at 98 k-points) to 72 s (bands at 2,769 k-points) on 16 vCPUs (AMD EPYC), summing to 5.7 min.", "BoltzTraP2, band interpolation and Boltzmann transport, 5 runs (8 atoms, 5 bands): from 4 s (42 irreducible k-points) to 28 s (1,794 irreducible k-points) on 4 vCPUs (AMD EPYC), summing to 51 s.", "BoltzTraP2, band interpolation and Boltzmann transport (8 atoms, 5 bands, 5,538 irreducible k-points): 1.8 min on 32 vCPUs (Intel Xeon).", "Together these used 2.6 vCPU-hours."]}}